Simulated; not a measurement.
{"formula": "CaMg(CO3)2", "space_group": "R-3", "property": "relaxed structure and ground state", "method": {"name": "RPBE", "program": "dft", "in_general": "The crystal is relaxed with density functional theory in a plane-wave PAW code, using RPBE, a GGA functional, with spin. DFT starts from a learned potential's guess (PET-MAD or PET-OMat) where that lies near the starting structure, and from the starting structure too where the guess goes far. A few collinear magnetic orders are tried wherever a moment survives, and the relaxation keeps the starting symmetry unless such an order lowers it. All this is at 0 K, for perfectly ordered crystals, without zero-point energy, spin–orbit coupling, a Hubbard U or long-range dispersion forces."}, "values": {"volume_Å3_per_atom": 11.55, "density_g_per_cm3": 2.65, "formation_energy_eV_per_atom": -2.019, "band_gap_eV": 5.09, "least_direct_gap_eV": 5.49, "magnetic_order": "none"}, "structure": {"cell": {"a": 4.907, "c": 16.614}, "sites": [["Ca", "3a", 0, 0, 0], ["Mg", "3b", 0, 0, 0.5], ["C", "6c", 0, 0, 0.2427], ["O", "18f", 0.0325, 0.2797, 0.2438]], "relaxed_in": "RPBE", "starting_structure": "a measured one from the Crystallography Open Database", "before_relaxation": {"space_group": "R-3", "cell": {"a": 4.807, "c": 16.002}, "sites": [["Ca", "3a", 0, 0, 0], ["Mg", "3b", 0, 0, 0.5], ["C", "6c", 0, 0, 0.2429], ["O", "18f", 0.0354, 0.2834, 0.2439]]}}, "measured": ["Measured at 297 K: a = 4.807 Å and c = 16.002 Å (Reeder and Markgraf, American Mineralogist 71, 795, 1986; COD 9001004). The relaxed volume is 8.2% larger. In the measured cell, the relaxed fractional coordinates put every atom within 0.02 Å of its measured place."], "notes_on_the_results": {"notes": ["Relaxed CaMg(CO₃)₂: space group R-3, 10 atoms in the primitive cell, 11.55 Å³ per atom, 2.65 g/cm³", "Neighbours: Ca has 6 O at 2.44 Å [CaO₆ octahedron, angles 87 to 93°]. Mg has 6 O at 2.15 Å [MgO₆ octahedron]. C has 3 O at 1.30 Å. O has 1 C at 1.30 Å, 1 Mg at 2.15 Å and 1 Ca at 2.44 Å. The shortest Ca–Mg distance is 3.96 Å.", "Formation energy: −2.019 eV per atom, from fcc Ca (space group Fm-3m), hcp Mg (space group P6_3/mmc), graphite (space group P6_3/mmc) and O₂ molecules.", "Magnetism: no moments survive from a start with parallel spins.", "Band gap (RPBE): 5.09 eV, indirect, from a point near k = (0.56, −0.13, 0.56) to the zone-boundary point k = (0, 0, 1.5). The least direct gap is 5.49 eV, at the zone-boundary point k = (0, 0.5, 1). Here k is in the reciprocal axes of the conventional cell."]}, "run_times": {"this_calculation": ["RPBE single point, 2 runs (10 atoms): 8 s (98 k-points, spin-polarised) and 17 s (432 k-points) on 4 vCPUs (Intel Xeon).", "RPBE relaxation (10 atoms, 98 k-points, 10 steps): 32 s on 4 vCPUs (Intel Xeon).", "RPBE single point with band energies, 2 runs (10 atoms, 81 k-points): 11 s (bands at 89 k-points) and 21 s (bands at 140 k-points) on 4 vCPUs (Intel Xeon).", "Together these used 5.9 vCPU-minutes."]}}